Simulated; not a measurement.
{"formula": "Sc3Rh2Pd", "space_group": "P4/mmm", "property": "plasma frequency and Fermi velocity", "method": {"name": "r²SCAN", "program": "The DFT code and BoltzTraP2 26.3.1", "known_error": "In our tests on 28 metals, its plasma frequencies missed the measured ones by 13% in the median and were mostly too high, most of all in the magnets Fe and FeSn, at 1.7 and 2.6 times the measured."}, "notes": ["BoltzTraP2 interpolated the bands from 1200 irreducible k-points. The sums over the Fermi surface are at 300 K, without spin–orbit coupling. The plasma frequency is Drude's, unscreened. All electrons are taken to have one mean free path λ, which isn't calculated. Correlations that make electrons heavier are left out."], "structure": {"cell": {"a": 3.197, "c": 9.973}, "sites": [["Sc", "1a", 0, 0, 0], ["Sc", "2g", 0, 0, 0.3269], ["Rh", "2h", 0.5, 0.5, 0.1655], ["Pd", "1d", 0.5, 0.5, 0.5]], "relaxed_in": "r²SCAN", "starting_structure": "a calculated one from the Alexandria database"}, "values": {"plasma_frequency_eV": 4.92, "rms_fermi_velocity_1e5_m_per_s": 6.15, "resistivity_times_mean_free_path_1e-16_ohm_m2": 13.2, "lowest_plasma_frequency_eV": 3.91, "highest_plasma_frequency_eV": 6.47, "resistivity_times_mean_free_path_along_best_axis_1e-16_ohm_m2": 8.6, "resistivity_times_mean_free_path_along_worst_axis_1e-16_ohm_m2": 18.1}, "ground_state": {"method": "r²SCAN", "program": "dft", "energy_above_hull_meV_per_atom": 6, "magnetic_order": "none"}, "notes_on_the_results": {"notes": ["The plasma frequency is 3.91 eV in the ab plane and 6.47 along c, with a root mean square of 4.92. On their own k-mesh, these sums have 0.42 states per eV and atom at the Fermi level.", "The resistivity times λ is 18.1 × 10⁻¹⁶ Ω m² in the ab plane and 8.60 along c, with a harmonic mean of 13.2."]}, "run_times": {"this_property": ["r²SCAN single point with band energies, 5 runs (6 atoms, 432 k-points): from 12 s (bands at 84 k-points) to 26 s (bands at 320 k-points) on 4 vCPUs (AMD EPYC), summing to 99 s.", "r²SCAN single point with band energies, 2 runs (6 atoms, 432 k-points): 8 s (bands at 480 k-points) and 12 s (bands at 1,200 k-points) on 16 vCPUs (AMD EPYC).", "BoltzTraP2, band interpolation and Boltzmann transport, 4 runs (6 atoms, 6 bands): from 9 s (84 irreducible k-points) to 15 s (1,200 irreducible k-points) on 4 vCPUs (AMD EPYC), summing to 44 s.", "Together these used 15 vCPU-minutes."]}}